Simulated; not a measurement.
{"formula": "LaYTe2", "space_group": "R-3m", "property": "Bader charges", "method": {"name": "r²SCAN+rVV10, with Bader's analysis of the density", "program": "our DFT code", "known_error": "In our tests on over 100 crystals, our DFT code's and VASP's mean charges of an element differed by 0.01 e in the median, and by about 0.3 e at most, in perchlorates, where our DFT code's match a calculation with all the electrons."}, "notes": ["A Bader charge is not an oxidation state: in a salt it's usually smaller, and in an alloy it also counts how the atoms share the space.", "Our own script averages the atoms' charges, and gives any maximum of the density on a bond between two like atoms of a non-metal or metalloid to those atoms.", "Electrons between the atoms, as in an electride, count as an atom's unless the density has a maximum there.", "The values leave out spin–orbit coupling."], "values": {"mean_charges_e": {"La": 1.43, "Y": 1.67, "Te": -1.55}, "mean_basin_volumes_Å3": {"La": 24.9, "Y": 17.2, "Te": 41.4}}, "structure": {"cell": {"a": 4.421, "c": 22.134}, "sites": [["La", "3a", 0, 0, 0], ["Y", "3b", 0, 0, 0.5], ["Te", "6c", 0, 0, 0.2443]], "relaxed_in": "r²SCAN+rVV10", "starting_structure": "a calculated one from the Alexandria database"}, "ground_state": {"method": "r²SCAN+rVV10", "program": "our DFT code", "energy_above_hull_meV_per_atom": 11, "magnetic_order": "none"}, "run_times": {"this_property": ["Our DFT code, r²SCAN+rVV10 single point with Bader charges (4 atoms, 1,728 k-points): 22 s on 4 vCPUs (AMD EPYC)."]}}